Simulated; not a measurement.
{"formula": "HgScNpO6", "space_group": "P312", "property": "band gap", "method": {"name": "HSE06, without phonons or spin–orbit coupling, but for the values that name the coupling", "program": "dft", "known_error": "In our three tests on gaps that end in an empty f level, HSE06 without spin–orbit coupling lay 0 to 1.1 eV above the measured optical gap."}, "notes": ["HSE06's band edges were sought on its k-mesh, at points where the ground state's bands lie at or near their edges, and where its own levels pointed to a narrower gap. So a place that symmetry doesn't fix is usually taken from those bands, and is only rough.", "The change that spin–orbit coupling makes to the gap is from HSE06 made self-consistent with it.", "Coordinates of k are in the reciprocal axes of the conventional cell."], "values": {"band_gap_eV": 2.61, "gap_type": "indirect", "valence_top_at": "near k = (0.32, 0.32, 0.2)", "conduction_bottom_at": "Γ", "least_direct_gap_eV": 2.82, "least_direct_gap_at": "near k = (0.32, 0.32, 0.26)", "band_gap_with_spin_orbit_eV": 2.16, "least_direct_gap_with_spin_orbit_eV": 2.33}, "structure": {"cell": {"a": 5.538, "c": 4.707}, "sites": [["Hg", "1a", 0, 0, 0], ["Sc", "1d", "1/3", "2/3", 0.5], ["Np", "1f", "2/3", "1/3", 0.5], ["O", "6l", 0.368, 0.0121, 0.7221]], "relaxed_in": "r²SCAN", "starting_structure": "a calculated one from the Alexandria database"}, "ground_state": {"method": "r²SCAN", "program": "dft", "energy_above_hull_meV_per_atom": 104, "band_gap_eV": 1.1, "band_gap_with_spin_orbit_eV": 0.71, "magnetic_order": "none"}, "run_times": {"this_property": ["HSE06 single point with band energies, 2 runs (9 atoms, bands at 4 k-points): 22 s (36 k-points) and 47 s (150 k-points) on 16 vCPUs (Intel Xeon).", "HSE06+SOC single point with band energies (9 atoms, 36 k-points, bands at 4 k-points): 65 s on 16 vCPUs (AMD EPYC).", "Together these used 36 vCPU-minutes."]}}